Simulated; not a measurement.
{"formula": "Ag6AuBi", "space_group": "P4/mmm", "property": "relaxed structure and formation energy", "method": {"name": "r²SCAN", "program": "our DFT code", "known_error": "On alloys and other crystals with few anions or none in our tests, it missed measured formation enthalpies by 0.05 eV per atom and volumes by 1.5% on average. Its competing phases and elements may have used any of our builds. Put on one zero, their energies agreed within 0.13 meV per atom in nine of ten, but about one magnetic run in fifty ended in another state."}, "notes": ["A learned potential took the relaxation's first steps, and DFT finished it. No distortion of lower symmetry was looked for, except any that an order of spins or orbitals brings, so the crystal may be unstable against one.", "The values with spin–orbit coupling rest on a further run, with no atom moved. All the others leave it out. In our tests on six compounds, our DFT code and VASP differed by 0.01 eV per atom on average in the coupling's effect on the formation energy.", "The hull is built from a list of measured and predicted phases of these elements, in the same method. Most of those were relaxed by a learned potential and then loosely by DFT, which in a few left the potential's cell as it was.", "In our tests the cohesive energies of 22 transition metals missed by 0.4 eV per atom on average, and a compound carries its elements' errors in proportion.", "Without spin–orbit coupling, which lowers free atoms of Tl, Pb, Bi and Po, the cohesive energy is too high.", "The states at the Fermi level are averaged over about 0.1 eV.", "A label such as Ag1 counts that element's sites, in the structure's order.", "The formation energy is relative to fcc Ag, fcc Au and rhombohedral Bi.", "Our list of phases has no other structure of this formula, so none was compared."], "structure": {"cell": {"a": 4.257, "c": 8.336}, "sites": [["Ag", "1a", 0, 0, 0], ["Ag", "1b", 0, 0, 0.5], ["Ag", "4i", 0, 0.5, 0.2331], ["Au", "1c", 0.5, 0.5, 0], ["Bi", "1d", 0.5, 0.5, 0.5]], "relaxed_in": "r²SCAN", "before_relaxation": {"source": "a calculated one from the Alexandria database", "space_group": "P4/mmm", "cell": {"a": 4.374, "c": 8.147}, "sites": [["Ag", "1a", 0, 0, 0], ["Ag", "1b", 0, 0, 0.5], ["Ag", "4i", 0, 0.5, 0.2334], ["Au", "1c", 0.5, 0.5, 0], ["Bi", "1d", 0.5, 0.5, 0.5]]}}, "values": {"formation_energy_eV_per_atom": 0.03, "energy_above_hull_meV_per_atom": 62, "cohesive_energy_eV_per_atom": 2.84, "band_gap_eV": 0.0, "states_at_fermi_level_per_eV_per_atom": 0.27, "unenhanced_sommerfeld_coefficient_mJ_per_K2_per_mol_of_atoms": 0.63, "density_g_per_cm3": 11.58, "volume_Å3_per_atom": 18.88, "magnetic_order": "none", "formation_energy_with_spin_orbit_eV_per_atom": 0.045, "band_gap_with_spin_orbit_eV": 0.0, "states_at_fermi_level_with_spin_orbit_per_eV_per_atom": 0.3, "dimensions_of_bonding": 3, "is_polar": false, "nearest_neighbours_Å": {"Ag–Ag": 2.88, "Ag–Au": 2.88, "Ag–Bi": 3.01}, "neighbours": {"Ag1": "8 Ag at 2.88 Å and 4 Au at 3.01 Å [cuboctahedron]", "Ag2": "4 Bi at 3.01 Å and 8 Ag at 3.08 Å [cuboctahedron]", "Ag3": "8 Ag (2 at 2.88, 4 at 3.01 and 2 at 3.08 Å), 2 Au at 2.88 Å and 2 Bi at 3.08 Å [cuboctahedron]", "Au": "12 Ag (8 at 2.88 and 4 at 3.01 Å) [cuboctahedron]", "Bi": "12 Ag (4 at 3.01 and 8 at 3.08 Å) [cuboctahedron]"}, "lowest_mixture_of_other_formulas": [{"formula": "Ag8Au", "space_group": "I4/mmm", "share_of_atoms": 0.675, "formation_energy_eV_per_atom": -0.03, "structure_is_from": "Alexandria"}, {"formula": "Ag3Au", "space_group": "Pm-3m", "share_of_atoms": 0.2, "formation_energy_eV_per_atom": -0.059, "structure_is_from": "the Materials Project"}, {"formula": "Bi", "share_of_atoms": 0.125}], "energy_above_that_mixture_meV_per_atom": 62}, "notes_on_the_results": {"notes": ["No lower state came from starting with parallel or opposed spins."]}, "run_times": {"relaxation_and_ground_state": ["The learned potential PET-MAD, first guess at the structure, which DFT may not use (8 atoms): 16 s on 4 vCPUs (AMD EPYC).", "Our DFT code, r²SCAN single point, 10 runs: from 7 s (8 atoms, 192 k-points, light settings) to 39 s (16 atoms, 128 k-points, spin-polarised, light settings) on 4 vCPUs (AMD EPYC), summing to 2.8 min.", "Our DFT code, r²SCAN single point (16 atoms, 128 k-points, spin-polarised, light settings): 14 s on 16 vCPUs (AMD EPYC).", "Our DFT code, r²SCAN relaxation (8 atoms, 294 k-points, 4 steps): 17 s on 4 vCPUs (AMD EPYC).", "Our DFT code, r²SCAN single point with band energies (8 atoms, 294 k-points, bands at 158 k-points): 28 s on 4 vCPUs (AMD EPYC).", "Our DFT code, r²SCAN single point with density of states (8 atoms, 128 k-points, 1,024-point k-mesh for the density of states): 18 s on 4 vCPUs (AMD EPYC).", "Our DFT code, r²SCAN+SOC single point with density of states (8 atoms, 128 k-points, 1,024-point k-mesh for the density of states): 18 s on 16 vCPUs (AMD EPYC).", "Together these used 25 vCPU-minutes."]}}